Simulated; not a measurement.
{"formula": "Sr2CrPd3As4", "space_group": "P-4m2", "property": "magnetic ground state among collinear orders", "method": {"name": "r²SCAN", "program": "dft", "known_error": "On metals of V to Ni other than oxides and halides in our tests, it told rightly whether a magnet has a net moment or is an antiferromagnet in 82 of 96, made strong magnets' net moments 14% too large on average, and gave moments to 13 of 22 that have no magnetic order. Its competing phases and elements may have used any of our builds. Put on one zero, their energies agreed within 0.13 meV per atom in nine of ten, but about one magnetic run in fifty ended in another state."}, "notes": ["The moments are spins alone, and a site's is that within a sphere whose radius is about 0.4 of its atom's shortest bond.", "A label such as Pd1 counts that element's sites, in the structure's order.", "r²SCAN puts the magnetic metals Cr, Fe and Co too low in energy beside many of their compounds, so one that has been made can seem unstable, most of all where that element is among its competing phases.", "Plain r²SCAN's moments in the antiferromagnetic metals that we tested were about right where the measured ones are large, but 1 to 2 μB too high where those are about 2 μB or less. Plain r²SCAN also gives moments, small or large, to many metals that have no magnetic order."], "caution": "Some of these results are doubtful; see the notes after them.", "structure": {"cell": {"a": 4.402, "c": 10.388}, "sites": [["Sr", "2g", 0, 0.5, 0.2566], ["Cr", "1a", 0, 0, 0], ["Pd", "1b", 0.5, 0.5, 0], ["Pd", "2g", 0, 0.5, 0.6202], ["As", "1c", 0.5, 0.5, 0.5], ["As", "1d", 0, 0, 0.5], ["As", "2g", 0, 0.5, 0.8668]], "relaxed_in": "r²SCAN", "starting_structure": "a calculated one from the Alexandria database"}, "values": {"magnetic_order": "antiferromagnetic", "kind_of_order_is_decided_in_this_method": true, "net_moment_μB_per_formula_unit": 0.0, "site_moments_μB": {"Cr": [3.4, -3.4], "Pd1": [0.12, -0.12], "Pd2": [0.03, -0.03], "As3": [0.15, -0.15]}, "list_of_orders": [{"order": "spins opposed in none of the Cr–Cr pairs at 4.42 Å and half at 10.31 Å", "energy_meV_per_magnetic_atom": -14.3}, {"order": "the ground state's order (spins opposed in none of the Cr–Cr pairs at 4.42 Å and all at 10.31 Å)", "energy_meV_per_magnetic_atom": -12.2}, {"order": "parallel spins", "energy_meV_per_magnetic_atom": 0}, {"order": "spins opposed in half of the Cr–Cr pairs at 4.42 Å and none at 10.31 Å", "energy_meV_per_magnetic_atom": 1.9}, {"order": "spins opposed in all of the Cr–Cr pairs at 4.42 Å and all at 10.31 Å", "energy_meV_per_magnetic_atom": 163}]}, "ground_state": {"method": "r²SCAN", "program": "dft", "energy_above_hull_meV_per_atom": 47}, "notes_on_the_results": {"notes": ["By their coarse meshes of k-points, the list's energies can be several meV off.", "Spins are parallel out to 9.84 Å, and opposed in all of the Cr–Cr pairs at 10.39 Å and in all at 11.28 Å. The spins form alternating (001) layers, 10.4 Å apart.", "This is the lowest state found from seven collinear starts. The list's distances and energies, per Cr, are from rougher runs with fewer k-points, on the structure relaxed from parallel spins. With the two compared states relaxed and with the full k-points, this state lies 27 meV per Cr below parallel spins. The order that is lowest in the list ends 13.3 meV per Cr above this one. The list leaves out further states, from +15.3 up."]}}